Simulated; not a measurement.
{"material": "amorphous Lu₂Si₂O₇ on GaN", "family": "amorphous insulators on GaN and silicon carbide", "design": {"channel": "GaN", "host": "Si", "guest": "Lu", "share": 0.5, "nitrogen": 0}, "what": "one cell of amorphous Lu₂Si₂O₇", "formula": "Lu20O70Si20", "method": "Quenched from the melt with the learned potential PET-MAD, which also gave the vibrations, and relaxed with its cell in r²SCAN (our DFT code). The gap with vibrations is from one snapshot, so its difference from the gap at rest is noisy. A gap is at Γ. It passes over one filled level for every 20 anions, and up to as many empty ones that are spread over fewer than ten atoms. The optical permittivity is from r²SCAN in VASP.", "check_against_measurements": {"summary": "Barriers for holes were compared with 18 photoemission values from three groups, mostly of simple oxides on GaN. A change of insulator within one group's values was 0.63 eV off, against 1.03 eV for predicting no change, but among the metal oxides alone it was hardly better than predicting no change. Barriers for electrons failed the same check (1.6 eV off, no better than no change), and oxynitrides, the interface's own dipole and the other properties are unchecked.", "properties": {"barrier for holes": {"bar": "missed, with an error in a change of 0.63 eV, where 0.5 was allowed and predicting no change gives 1.03", "least_change_taken_as_resolved": "0.65 eV"}}, "failed": {"barrier for electrons": "an error in a change of 1.63 eV, against a bar of 0.50 and 1.60 for predicting no change"}}, "known_limit": "Against 12 measured cases on GaN and SiC, ten of this method's conduction edges were within about 0.8 eV, as often high as low. MgO's was about 3 eV too low, and that of an oxide of Al and Ti 1.5 eV too high. So a change in the barrier for electrons between insulators was no better than predicting none.", "caveats": ["By our own rule, a cell is partly crystallised if its cations' strongest Bragg peak is over half a perfect crystal's. Glassy ones have 0.15 to 0.4 of it, and some lie between.", "The hybrid's gaps of these glasses can miss those of real films by about 2 eV either way. Silica's is 9.9 eV against a measured 8.9 (Afanas'ev and Stesmans, 2000), and MgO's barriers on GaN are 2.3 eV for holes and 0.1 for electrons, against a measured 1.2 and 2.8 (Supardan and colleagues, 2019)."], "quench_ps": 13.8, "partly_crystallised": false, "density_g_cm3": 5.579, "optical_permittivity_zz": 2.8, "gap_ev": {"r2scan": 4.635, "hse06": 5.777, "dielectric_dependent_pbe0": 7.58, "dielectric_dependent_pbe0_with_vibrations": 7.147}, "cations": {"Lu": {"anions_around": 6.35, "median_bond_angstrom": 2.257}, "Si": {"anions_around": 4.05, "median_bond_angstrom": 1.628}}, "largest_force_left_ev_angstrom": 0.026, "structure_from_learned_potential": {"lattice_angstrom": [[11.529, 0.0, 0.0], [0.0, 11.529, 0.0], [0.0, 0.0, 11.529]], "sites_fractional": [["O", 0.6301, 0.0455, 0.4655], ["O", 0.6406, 0.4346, 0.5803], ["O", 0.5996, 0.7246, 0.6479], ["O", 0.7047, 0.0587, 0.0784], ["O", 0.2691, 0.0781, 0.1352], ["Lu", 0.8073, 0.5055, 0.8509], ["O", 0.1955, 0.9825, 0.561], ["O", 0.9147, 0.4521, 0.0092], ["O", 0.056, 0.1587, 0.0067], ["Si", 0.2332, 0.9954, 0.2406], ["O", 0.0359, 0.655, 0.8955], ["Lu", 0.7543, 0.75, 0.1746], ["O", 0.9388, 0.794, 0.1495], ["O", 0.2131, 0.2128, 0.5367], ["Lu", 0.0647, 0.0758, 0.8445], ["O", 0.5009, 0.7569, 0.4228], ["Lu", 0.3619, 0.003, 0.9556], ["Si", 0.0643, 0.3552, 0.2614], ["Lu", 0.2223, 0.7368, 0.2274], ["Si", 0.027, 0.3603, 0.7139], ["Lu", 0.8029, 0.7494, 0.5909], ["O", 0.3933, 0.0774, 0.7365], ["O", 0.1825, 0.6454, 0.0642], ["Lu", 0.0736, 0.8393, 0.5355], ["O", 0.842, 0.5932, 0.2235], ["O", 0.3032, 0.8405, 0.0491], ["O", 0.3511, 0.356, 0.057], ["O", 0.0369, 0.3445, 0.5731], ["O", 0.6647, 0.0467, 0.8188], ["O", 0.7287, 0.9404, 0.6443], ["O", 0.9342, 0.0245, 0.1478], ["Lu", 0.1843, 0.78, 0.9201], ["O", 0.6634, 0.6358, 0.8454], ["O", 0.7196, 0.6424, 0.478], ["O", 0.7194, 0.3633, 0.947], ["O", 0.2039, 0.9542, 0.8286], ["Si", 0.773, 0.9651, 0.7769], ["Si", 0.0226, 0.6303, 0.7596], ["Si", 0.6516, 0.1526, 0.3687], ["O", 0.1779, 0.7356, 0.4231], ["Si", 0.4976, 0.7662, 0.5666], ["O", 0.6297, 0.8945, 0.2389], ["O", 0.3857, 0.6583, 0.2503], ["O", 0.3782, 0.7138, 0.6227], ["O", 0.8993, 0.3729, 0.7636], ["Si", 0.0087, 0.9086, 0.115], ["O", 0.0303, 0.2217, 0.215], ["Lu", 0.3238, 0.919, 0.6921], ["Si", 0.5032, 0.647, 0.3254], ["O", 0.9482, 0.4142, 0.3071], ["O", 0.3783, 0.378, 0.8381], ["O", 0.4924, 0.9734, 0.0825], ["O", 0.3826, 0.0792, 0.4646], ["Si", 0.2449, 0.0895, 0.4769], ["Lu", 0.4774, 0.6842, 0.81], ["O", 0.8877, 0.634, 0.7203], ["Si", 0.6589, 0.5193, 0.4668], ["Si", 0.8216, 0.4661, 0.2747], ["Lu", 0.9941, 0.6068, 0.0905], ["O", 0.9103, 0.9068, 0.5226], ["O", 0.2885, 0.1873, 0.9242], ["O", 0.2689, 0.4041, 0.595], ["Si", 0.0791, 0.6284, 0.411], ["Si", 0.6056, 0.0083, 0.1569], ["O", 0.6488, 0.7943, 0.0201], ["Si", 0.3945, 0.2849, 0.9423], ["O", 0.1227, 0.9084, 0.2056], ["O", 0.5693, 0.1061, 0.2603], ["O", 0.8229, 0.6626, 0.994], ["Si", 0.8152, 0.3642, 0.0496], ["Lu", 0.4765, 0.7755, 0.0986], ["O", 0.4792, 0.9065, 0.575], ["O", 0.1391, 0.5204, 0.4816], ["Lu", 0.2034, 0.2427, 0.087], ["O", 0.0512, 0.9099, 0.983], ["O", 0.0784, 0.6167, 0.2712], ["O", 0.0835, 0.5003, 0.7323], ["Lu", 0.6816, 0.1747, 0.9462], ["Lu", 0.2431, 0.5819, 0.6415], ["Si", 0.728, 0.7356, 0.9208], ["Lu", 0.8169, 0.0655, 0.5249], ["Lu", 0.5618, 0.0681, 0.653], ["Lu", 0.3208, 0.254, 0.7016], ["O", 0.5075, 0.2061, 0.9542], ["O", 0.5, 0.2544, 0.6357], ["O", 0.9702, 0.6829, 0.4811], ["O", 0.7115, 0.2027, 0.6139], ["Lu", 0.4852, 0.9525, 0.3826], ["O", 0.5953, 0.2681, 0.4261], ["O", 0.7896, 0.1481, 0.3606], ["Si", 0.9613, 0.1555, 0.111], ["O", 0.3314, 0.9038, 0.2828], ["O", 0.1242, 0.4063, 0.1464], ["O", 0.1077, 0.2554, 0.7681], ["O", 0.4223, 0.8537, 0.8391], ["Lu", 0.3082, 0.5302, 0.983], ["O", 0.1063, 0.7233, 0.6873], ["O", 0.1846, 0.0707, 0.35], ["O", 0.8954, 0.0342, 0.7806], ["O", 0.7817, 0.8376, 0.837], ["Si", 0.1617, 0.3625, 0.5058], ["O", 0.7605, 0.3876, 0.1747], ["O", 0.5987, 0.6669, 0.2273], ["Si", 0.6149, 0.2953, 0.5659], ["O", 0.1559, 0.3356, 0.3654], ["O", 0.2898, 0.6233, 0.8214], ["O", 0.5287, 0.5367, 0.4085], ["O", 0.742, 0.4444, 0.3842], ["O", 0.453, 0.6317, 0.9884], ["O", 0.853, 0.2264, 0.055]]}, "structure_after_r2scan": {"lattice_angstrom": [[11.828, 0.138, -0.228], [0.138, 11.268, 0.078], [-0.228, 0.078, 11.576]], "sites_fractional": [["O", 0.6008, 0.0406, 0.4637], ["O", 0.6703, 0.4377, 0.5797], ["O", 0.448, 0.6371, 0.6289], ["O", 0.6791, 0.0423, 0.0538], ["O", 0.2497, 0.0877, 0.1786], ["Lu", 0.8028, 0.5078, 0.8306], ["O", 0.1908, 0.0121, 0.6061], ["O", 0.9009, 0.4394, 0.997], ["O", 0.0393, 0.1668, 0.0091], ["Si", 0.2069, 0.9867, 0.2642], ["O", 0.0462, 0.656, 0.8862], ["Lu", 0.766, 0.7546, 0.1753], ["O", 0.9397, 0.7834, 0.1214], ["O", 0.232, 0.2245, 0.5263], ["Lu", 0.0864, 0.0835, 0.852], ["O", 0.4796, 0.7737, 0.4271], ["Lu", 0.3633, 0.9924, 0.9954], ["Si", 0.0385, 0.3457, 0.2651], ["Lu", 0.2276, 0.7246, 0.2184], ["Si", 0.0333, 0.3644, 0.7104], ["Lu", 0.8466, 0.7624, 0.5696], ["O", 0.419, 0.0984, 0.7244], ["O", 0.1933, 0.626, 0.0544], ["Lu", 0.1147, 0.853, 0.5265], ["O", 0.8511, 0.5887, 0.2047], ["O", 0.3057, 0.8263, 0.0656], ["O", 0.3266, 0.3476, 0.0497], ["O", 0.0462, 0.3358, 0.5722], ["O", 0.6888, 0.0642, 0.809], ["O", 0.7608, 0.9423, 0.6447], ["O", 0.9208, 0.016, 0.1287], ["Lu", 0.1865, 0.7776, 0.9227], ["O", 0.6665, 0.6678, 0.8152], ["O", 0.7025, 0.6678, 0.5216], ["O", 0.703, 0.3677, 0.9364], ["O", 0.2277, 0.9526, 0.8507], ["Si", 0.7966, 0.9767, 0.7792], ["Si", 0.0295, 0.6311, 0.7507], ["Si", 0.6683, 0.1349, 0.3826], ["O", 0.1747, 0.7264, 0.4069], ["Si", 0.4416, 0.7657, 0.5645], ["O", 0.6999, 0.9087, 0.2504], ["O", 0.3949, 0.6536, 0.2459], ["O", 0.3063, 0.7974, 0.5808], ["O", 0.906, 0.3856, 0.7469], ["Si", 0.0045, 0.9037, 0.1028], ["O", 0.0082, 0.2088, 0.2202], ["Lu", 0.3394, 0.9406, 0.7153], ["Si", 0.5044, 0.6608, 0.3327], ["O", 0.9266, 0.3995, 0.3182], ["O", 0.3657, 0.3522, 0.8356], ["O", 0.4974, 0.9471, 0.1491], ["O", 0.3681, 0.0488, 0.4728], ["Si", 0.2389, 0.0859, 0.496], ["Lu", 0.4842, 0.695, 0.8127], ["O", 0.8968, 0.6391, 0.7104], ["Si", 0.6642, 0.5413, 0.4785], ["Si", 0.8139, 0.4708, 0.2684], ["Lu", 0.9967, 0.5902, 0.0748], ["O", 0.9518, 0.9177, 0.5359], ["O", 0.2618, 0.1635, 0.9456], ["O", 0.2712, 0.4208, 0.5788], ["Si", 0.0711, 0.6306, 0.3917], ["Si", 0.6278, 0.0009, 0.1698], ["O", 0.6567, 0.7774, 0.021], ["Si", 0.3644, 0.2601, 0.9445], ["O", 0.1082, 0.9029, 0.2057], ["O", 0.5975, 0.1122, 0.2583], ["O", 0.8295, 0.6479, 0.9632], ["Si", 0.7983, 0.3651, 0.042], ["Lu", 0.4832, 0.7501, 0.0907], ["O", 0.5044, 0.8668, 0.6405], ["O", 0.1205, 0.5208, 0.474], ["Lu", 0.1825, 0.2449, 0.0987], ["O", 0.061, 0.9142, 0.9799], ["O", 0.0765, 0.6123, 0.2541], ["O", 0.0941, 0.5006, 0.7261], ["Lu", 0.6511, 0.1789, 0.9424], ["Lu", 0.2522, 0.6033, 0.631], ["Si", 0.7365, 0.743, 0.9131], ["Lu", 0.8735, 0.0819, 0.56], ["Lu", 0.5824, 0.0577, 0.646], ["Lu", 0.363, 0.2727, 0.6657], ["O", 0.475, 0.1758, 0.9707], ["O", 0.53, 0.2622, 0.6171], ["O", 0.9624, 0.6928, 0.448], ["O", 0.7338, 0.1981, 0.6139], ["Lu", 0.4697, 0.964, 0.3505], ["O", 0.6338, 0.2707, 0.4193], ["O", 0.8015, 0.112, 0.3942], ["Si", 0.9447, 0.1531, 0.1051], ["O", 0.3076, 0.8931, 0.2961], ["O", 0.0841, 0.4019, 0.1473], ["O", 0.1035, 0.258, 0.7772], ["O", 0.4408, 0.8628, 0.8806], ["Lu", 0.3112, 0.5215, 0.9597], ["O", 0.102, 0.7245, 0.6729], ["O", 0.1573, 0.0366, 0.3869], ["O", 0.9167, 0.0435, 0.7725], ["O", 0.7971, 0.86, 0.8615], ["Si", 0.1587, 0.3721, 0.4994], ["O", 0.7494, 0.3942, 0.1678], ["O", 0.5998, 0.6962, 0.2438], ["Si", 0.6465, 0.2972, 0.5577], ["O", 0.1402, 0.3315, 0.3614], ["O", 0.2944, 0.643, 0.8115], ["O", 0.5357, 0.5496, 0.417], ["O", 0.7407, 0.4928, 0.3771], ["O", 0.462, 0.6082, 0.9764], ["O", 0.8292, 0.2208, 0.0563]]}, "run_times": ["r²SCAN and HSE06 on the channel's crystal in our DFT code (4 atoms): 11 s on 16 vCPUs (Intel Xeon).", "melt, quench and vibrations of the glass with PET-MAD, 6 runs (110 atoms): 1,744 to 3,877 s each on 4 vCPUs (AMD EPYC).", "r²SCAN relaxation of the glass in our DFT code, 6 runs (110 atoms): 116 to 485 s each on 16 vCPUs (AMD EPYC, Intel Xeon).", "levels of the glass in our DFT code, once with HSE06 and twice with dielectric-dependent PBE0, 6 runs (110 atoms): 393 to 853 s each on 16 vCPUs (AMD EPYC, Intel Xeon).", "melt and quench of the insulator on the channel with PET-MAD, 10 runs (287 atoms): 1,226 to 1,706 s each on 16 vCPUs (AMD EPYC).", "r²SCAN relaxation of the stack in our DFT code, 10 runs (377 atoms): 458 to 959 s each on 16 vCPUs (Intel Xeon)."]}